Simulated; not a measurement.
{"formula": "Ba3Pd2P3", "space_group": "Cmcm", "property": "Bader charges", "method": {"name": "r²SCAN+rVV10, with Bader's analysis of the density", "program": "our DFT code", "known_error": "In our tests on over 100 crystals, our DFT code's and VASP's mean charges of an element differed by 0.01 e in the median, and by about 0.3 e at most, in perchlorates, where our DFT code's match a calculation with all the electrons."}, "notes": ["Sites are numbered by element in the order of the structure's list, and are given only where an element's atoms differ by 0.05 e or more.", "A Bader charge is not an oxidation state: in a salt it's usually smaller, and in an alloy it also counts how the atoms share the space.", "Our own script averages the atoms' charges, and gives any maximum of the density on a bond between two like atoms of a non-metal or metalloid to those atoms.", "Electrons between the atoms, as in an electride, count as an atom's unless the density has a maximum there."], "values": {"mean_charges_e": {"Ba": 1.27, "Pd": -0.48, "P": -0.95}, "charges_of_unlike_sites_e": {"Ba1": 1.22, "Ba2": 1.3, "P1": -1.24, "P2": -0.81}, "mean_basin_volumes_Å3": {"Ba": 26.2, "Pd": 22.4, "P": 25.7}}, "structure": {"cell": {"a": 4.298, "b": 11.578, "c": 16.11}, "sites": [["Ba", "4c", 0, 0.0418, 0.25], ["Ba", "8f", 0, 0.343, 0.0949], ["Pd", "8f", 0, 0.3704, 0.6182], ["P", "4c", 0, 0.747, 0.25], ["P", "8f", 0, 0.0663, 0.0511]], "relaxed_in": "r²SCAN+rVV10", "starting_structure": "a calculated one from the Alexandria database"}, "ground_state": {"method": "r²SCAN+rVV10", "program": "our DFT code", "energy_above_hull_meV_per_atom": 65, "magnetic_order": "none"}, "run_times": {"this_property": ["Our DFT code, r²SCAN+rVV10 single point with Bader charges (16 atoms, 288 k-points): 20 s on 16 vCPUs (AMD EPYC)."]}}